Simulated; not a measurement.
{"material": "amorphous As₃₄Ge₂₉Se₃₇", "family": "infrared chalcogenide glasses", "design": {"base": "As", "second": "Ge", "second_percent": 29, "third": "Se", "third_percent": 37, "fourth": null, "fourth_percent": 0}, "nominal_atomic_percent": {"As": 34.0, "Ge": 29.0, "Se": 37.0}, "method": "One cell of this glass, which learned potentials quenched from the melt and DFT then relaxed. One cell's values scatter about the glass's. The melts were cooled under a load, which was chosen to bring six trial glasses near their measured densities. So fast a quench leaves more disorder than a real glass has, and the composition may really crystallise or unmix. VASP then calculated the cells in r²SCAN+rVV10 at one k-point, without spin. A cell counts as relaxed if no force is over 0.15 eV/Å. A learned potential proposes how the ions follow a strain or a field, and directions in which it slides are pinned. That can leave one cell's modulus a fifth too high. The moduli are Voigt's averages, an upper bound. Neighbours are counted within 0.4 Å of the sum of their covalent radii but not across four-membered rings, and their means are over the atoms. The mean bond length averages each kind of bond's median. The formation energy is from the elements' crystals and molecules, whose runs had their own cutoff and k-meshes, with no correction. The electrons' responses are plain r²SCAN's. The spectrum is of independent electrons on a finer mesh, with the empty bands raised by HSE06's shift. Tauc's line is fitted where α is 100,000 to 400,000 per cm. The index is at 1550 nm, from that spectrum alone. The index leaves out the defects' absorption, below the Tauc gap or under 0.25 eV in r²SCAN. A nearly gapless cell's index can be a fifth from the others'.", "check_against_measurements": {"summary": "Against measurements on chalcogenide films and glasses, this method's mean error, and its root-mean-square error in a change, were: density 3% low and 4% (32 cases, and 1 with no value); Young's modulus 14% low and 20% (32 cases); index 7% high and 11% (18 cases); dielectric constant κ 4% high and 24% (8 cases, and 2 with no value); Tauc gap 22% low and 29% (27 cases). Over amorphous materials of all sorts, they were 1% high and 2% for 50 bond lengths, and 1% high and 13% for 53 coordination numbers. Between like materials the Tauc gap did no better than predicting no change. There were too few cases to judge dielectric constant κ. No formation energy or thermal conductivity was compared.", "properties": {"density": {"bar": "met", "least_change_taken_as_resolved": "10%"}, "Young's modulus": {"bar": "missed, with an error in a change of 20%, against a bar of 13% and 44% for predicting no change", "least_change_taken_as_resolved": "22%"}, "refractive index": {"bar": "missed, with an error in a change of 11%, against a bar of 3.5% and 22% for predicting no change", "least_change_taken_as_resolved": "13%"}, "mean bond length": {"bar": "missed, with an error in a change of 2.7% among films, against a bar of 2% and 22% for predicting no change", "least_change_taken_as_resolved": "4%"}, "mean coordination number": {"bar": "missed, with an error in a change of 13% (15% among films), against a bar of 10% and 69% for predicting no change", "least_change_taken_as_resolved": "17%"}}, "failed": {"Tauc gap, between like materials": "an error in a change of 29%, against a bar of 9% and 24% for predicting no change"}}, "atoms_in_the_cell": {"As": 34, "Ge": 29, "Se": 37}, "density_g_per_cm3": 4.724, "youngs_modulus_gpa": 33.336, "mean_coordination": 2.9, "mean_bond_length_angstrom": 2.446, "formation_energy_ev_per_atom": -0.061, "static_dielectric_constant": 15.146, "refractive_index": 3.489, "tauc_gap_ev": 0.836, "bulk_modulus_gpa": 23.177, "shear_modulus_gpa": 13.226, "electronic_dielectric_constant": 10.655, "hse06_gap_between_levels_at_gamma_ev": 0.841, "failures": [], "structure_from_the_learned_potential": {"cubic_cell_side_angstrom": 13.921, "positions_angstrom": {"As": [[1.955, 4.531, 3.056], [6.205, 7.801, 13.06], [7.189, 12.805, 12.388], [13.718, 1.466, 10.224], [12.249, 8.285, 0.22], [12.233, 8.107, 4.397], [4.378, 13.294, 3.026], [11.667, 4.079, 7.664], [3.888, 4.249, 1.511], [0.442, 9.584, 0.477], [1.34, 2.992, 8.926], [5.516, 11.94, 10.787], [3.412, 10.002, 5.061], [9.771, 1.141, 13.478], [2.215, 6.606, 4.332], [6.939, 12.352, 8.821], [10.74, 4.645, 0.062], [9.869, 10.081, 6.244], [10.463, 6.617, 5.448], [8.537, 7.556, 8.339], [8.984, 0.256, 11.313], [9.426, 5.381, 3.53], [8.495, 8.064, 5.88], [1.131, 5.273, 9.961], [0.342, 4.527, 12.155], [12.344, 3.257, 11.199], [11.588, 4.75, 2.393], [6.152, 0.238, 0.245], [3.472, 7.985, 2.741], [6.238, 5.768, 3.934], [5.078, 6.421, 1.815], [12.268, 11.972, 4.972], [10.845, 10.127, 4.006], [11.866, 2.497, 13.489]], "Ge": [[2.703, 12.37, 1.462], [4.04, 0.853, 13.042], [6.441, 6.265, 8.11], [1.875, 7.67, 0.94], [3.797, 10.854, 7.374], [5.634, 3.547, 3.116], [12.543, 1.96, 4.78], [4.242, 5.789, 5.351], [12.348, 1.594, 8.196], [4.693, 2.176, 4.938], [7.403, 5.337, 11.311], [12.666, 12.956, 2.726], [10.522, 9.817, 12.389], [12.796, 5.939, 9.092], [12.436, 6.103, 12.842], [9.24, 5.13, 8.076], [12.37, 9.732, 9.187], [7.554, 2.269, 0.102], [0.665, 11.279, 2.338], [11.182, 12.906, 10.66], [4.138, 9.277, 12.241], [11.544, 7.189, 2.269], [1.167, 10.85, 9.98], [3.603, 13.551, 10.964], [8.424, 10.892, 13.577], [5.498, 0.152, 7.818], [10.836, 13.095, 0.911], [10.391, 13.359, 5.809], [3.317, 1.971, 10.12]], "Se": [[5.489, 2.113, 9.135], [13.697, 9.263, 11.086], [13.712, 0.757, 6.443], [1.249, 10.99, 4.683], [6.153, 10.409, 7.693], [6.493, 0.854, 5.789], [8.918, 3.935, 10.213], [7.022, 9.333, 0.756], [10.357, 0.241, 8.132], [11.323, 6.749, 10.795], [13.601, 11.553, 8.251], [2.772, 7.243, 12.736], [11.907, 11.835, 13.086], [9.139, 7.317, 2.144], [5.364, 5.583, 10.129], [12.772, 4.267, 5.516], [8.868, 12.034, 1.698], [13.625, 1.26, 2.797], [10.209, 1.496, 4.601], [5.17, 11.413, 4.245], [0.629, 5.663, 1.43], [3.275, 13.149, 7.738], [4.625, 7.359, 7.077], [1.63, 12.432, 11.639], [6.935, 4.583, 13.526], [2.123, 0.559, 0.486], [7.668, 2.485, 2.476], [3.668, 3.059, 12.211], [12.61, 7.895, 7.659], [10.209, 10.691, 9.843], [3.647, 3.728, 6.415], [8.447, 12.01, 5.702], [2.893, 9.501, 9.146], [2.927, 0.715, 4.373], [7.292, 4.41, 6.838], [8.117, 7.638, 11.591], [4.214, 10.911, 0.339]]}}, "structure_relaxed_by_dft": {"cubic_cell_side_angstrom": 13.86, "positions_angstrom": {"As": [[1.962, 4.374, 3.094], [5.984, 7.948, 12.928], [7.119, 12.743, 12.353], [13.628, 1.561, 10.105], [12.148, 8.269, 0.275], [12.277, 8.009, 4.406], [4.371, 13.212, 2.904], [11.459, 4.312, 7.245], [3.949, 4.198, 1.523], [0.448, 9.44, 0.464], [1.274, 3.108, 8.798], [5.466, 11.855, 10.734], [3.47, 9.947, 4.948], [9.772, 1.139, 13.413], [2.183, 6.499, 4.327], [6.937, 12.285, 8.81], [10.61, 4.657, 0.014], [9.925, 10.016, 6.33], [10.555, 6.512, 5.463], [8.541, 7.491, 8.422], [8.933, 0.231, 11.276], [9.46, 5.193, 3.61], [8.549, 7.963, 5.937], [0.98, 5.409, 9.806], [0.292, 4.64, 12.034], [12.246, 3.339, 11.069], [11.57, 4.583, 2.331], [6.106, 0.255, 0.278], [3.406, 7.883, 2.723], [6.25, 5.799, 3.953], [5.107, 6.39, 1.821], [12.226, 11.905, 4.947], [10.798, 9.997, 4.042], [11.84, 2.541, 13.353]], "Ge": [[2.647, 12.277, 1.387], [4.024, 0.841, 12.929], [6.423, 6.249, 8.152], [1.863, 7.488, 0.899], [3.79, 10.789, 7.272], [5.677, 3.548, 3.149], [12.731, 2.005, 4.703], [4.241, 5.741, 5.353], [12.222, 1.849, 8.071], [4.745, 2.164, 4.938], [7.315, 5.319, 11.406], [12.63, 12.868, 2.719], [10.418, 9.827, 12.389], [12.521, 5.898, 8.958], [12.29, 6.154, 12.747], [9.228, 5.027, 8.307], [12.204, 9.702, 9.228], [7.547, 2.283, 0.156], [0.645, 11.156, 2.318], [11.127, 12.875, 10.526], [3.926, 9.456, 12.044], [11.559, 7.038, 2.286], [1.117, 10.81, 9.838], [3.59, 13.537, 10.797], [8.323, 10.809, 13.601], [5.504, 0.148, 7.809], [10.775, 13.014, 0.958], [10.388, 13.353, 5.803], [3.24, 2.054, 10.043]], "Se": [[5.499, 2.086, 9.161], [13.639, 9.235, 11.05], [13.651, 0.727, 6.467], [1.312, 10.992, 4.689], [6.122, 10.325, 7.721], [6.523, 0.798, 5.78], [8.829, 3.856, 10.414], [6.989, 9.211, 0.85], [10.284, 0.308, 8.096], [11.139, 6.808, 10.732], [13.345, 11.58, 8.27], [2.827, 7.161, 12.659], [11.848, 11.81, 13.047], [9.14, 7.116, 2.196], [5.298, 5.594, 10.16], [13.314, 4.22, 5.065], [8.807, 12.0, 1.777], [13.655, 1.159, 2.694], [10.328, 1.573, 4.597], [5.236, 11.369, 4.15], [0.637, 5.469, 1.41], [3.267, 13.093, 7.693], [4.581, 7.321, 7.09], [1.653, 12.338, 11.522], [6.807, 4.549, 13.613], [2.079, 0.528, 0.411], [7.67, 2.366, 2.541], [3.588, 3.065, 12.182], [12.457, 7.969, 7.642], [10.043, 10.668, 9.857], [3.614, 3.664, 6.389], [8.457, 11.937, 5.738], [2.593, 9.336, 8.763], [2.973, 0.741, 4.269], [7.323, 4.398, 6.924], [8.018, 7.615, 11.616], [4.196, 10.825, 0.326]]}}, "run_times": ["melt and quench on a learned NEP in LAMMPS, and an anneal on PET-MAD-S 1.6, 6 runs (100 atoms): 1,154 to 1,703 s each on 4 vCPUs (AMD EPYC).", "r²SCAN+rVV10 relaxation in VASP, 6 runs (100 atoms): 300 to 1,896 s each on 16 vCPUs (AMD EPYC, Intel Xeon).", "r²SCAN response to a field in VASP, 4 runs (100 atoms): 2,286 to 3,455 s each on 16 vCPUs (AMD EPYC).", "r²SCAN+rVV10 force constants in VASP, 3 runs (100 atoms): 553 to 677 s each on 16 vCPUs (AMD EPYC).", "r²SCAN+rVV10 elastic constants in VASP, 6 runs (100 atoms): 897 to 1,231 s each on 16 vCPUs (AMD EPYC).", "HSE06 levels in VASP, 4 runs (100 atoms): 197 to 339 s each on 16 vCPUs (AMD EPYC, Intel Xeon).", "r²SCAN optical spectrum in VASP, 4 runs (100 atoms): 391 to 739 s each on 16 vCPUs (AMD EPYC, Intel Xeon).", "r²SCAN+rVV10 force constants in VASP, with no result: 366 s on 16 vCPUs (AMD EPYC)."]}